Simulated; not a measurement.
{"formula": "Ni31Si12", "space_group": "P321", "property": "magnetic order and moments", "units": {"net spin moment": "μB per formula unit", "spin moment of Ni": "μB"}, "notes": ["An atom's calculated moment is the spin within a sphere whose radius is about 0.4 of its shortest bond. That isn't what is measured: in an ionic crystal it leaves out part of the ion's spin, a tenth in one test. So no difference from a measured moment is worked out.", "The measured volume is a single paper's, mostly at room temperature, and other papers' can differ from it by 1 or 2%.", "A ground state's magnetic order is among collinear orders.", "A ground state's net spin moment is of the spins alone.", "A ground state's spin moment of Ni is of the spin within an atomic sphere.", "A hybrid's magnetic order is among a few collinear orders from r²SCAN's search.", "The starting structure is a measured one from the Crystallography Open Database, with 43 atoms in the primitive cell.", "Each ground state has the lowest of a few collinear magnetic orders, which needn't be the real crystal's.", "A method without structure_from relaxed the crystal itself. Its time sums all of its runs on this crystal, with any search of magnetic orders. A method with structure_from starts from that ground state, whose runs its time leaves out, and so does one with relaxed_again_from, which then relaxes the crystal by its own method. Runs on elements and free atoms, which many crystals share, are mostly left out too. Machines differ, so like runs' times can differ severalfold. K-points are counted before symmetry."], "calculated": {"the local density approximation": [{"method": "LDA", "program": "our DFT code", "values": {"magnetic order": "none", "net spin moment": 0.0, "spin moment of Ni": 0.0}, "volume_above_measured_percent": -6.5, "vCPU_hours": 2.8, "longest_run": "Our DFT code, LDA single point with band energies (43 atoms, 144 k-points, bands at 69 k-points): 4.9 min on 16 vCPUs (Intel Xeon)"}], "GGAs": [{"method": "AM05", "program": "VASP 6.6.1", "values": {"magnetic order": "none", "net spin moment": 0.0, "spin moment of Ni": 0.0}, "volume_above_measured_percent": -3.9}, {"method": "BLYP", "program": "our DFT code", "values": {"magnetic order": "none", "net spin moment": 0.0, "spin moment of Ni": 0.0}, "volume_above_measured_percent": 5.3, "vCPU_hours": 2.4, "longest_run": "Our DFT code, BLYP single point with band energies (43 atoms, 144 k-points, bands at 69 k-points): 5.0 min on 16 vCPUs (Intel Xeon)"}, {"method": "PBE", "program": "our DFT code", "values": {"magnetic order": "none", "net spin moment": 0.0, "spin moment of Ni": 0.0}, "volume_above_measured_percent": 0.2, "vCPU_hours": 1.3, "longest_run": "Our DFT code, PBE single point (43 atoms, 36 k-points, spin-polarised): 94 s on 4 vCPUs (Intel Xeon)"}, {"method": "PBEsol", "program": "our DFT code", "values": {"magnetic order": "none", "net spin moment": 0.0, "spin moment of Ni": 0.0}, "volume_above_measured_percent": -3.7, "vCPU_hours": 1.4, "longest_run": "Our DFT code, PBEsol single point with band energies (43 atoms, 144 k-points, bands at 69 k-points): 92 s on 16 vCPUs (AMD EPYC)"}, {"method": "revPBE", "program": "our DFT code", "values": {"magnetic order": "none", "net spin moment": 0.0, "spin moment of Ni": 0.0}, "volume_above_measured_percent": 1.9, "vCPU_hours": 5.4, "longest_run": "Our DFT code, revPBE relaxation (43 atoms, 108 k-points, 6 steps): 3.0 min on 16 vCPUs (Intel Xeon)"}, {"method": "RPBE", "program": "our DFT code", "values": {"magnetic order": "none", "net spin moment": 0.0, "spin moment of Ni": 0.0}, "volume_above_measured_percent": 2.6, "vCPU_hours": 6.0, "longest_run": "Our DFT code, RPBE relaxation (43 atoms, 108 k-points, 6 steps): 3.2 min on 16 vCPUs (Intel Xeon)"}], "GGAs with dispersion forces": [{"method": "BEEF-vdW", "program": "VASP 6.6.1", "values": {"magnetic order": "none", "net spin moment": 0.0, "spin moment of Ni": 0.0}, "volume_above_measured_percent": 1.3}, {"method": "optB86b-vdW", "program": "VASP 6.6.1", "values": {"magnetic order": "none", "net spin moment": 0.0, "spin moment of Ni": 0.0}, "volume_above_measured_percent": -1.5}, {"method": "optB88-vdW", "program": "VASP 6.6.1", "values": {"magnetic order": "none", "net spin moment": 0.0, "spin moment of Ni": 0.0}, "volume_above_measured_percent": 0.4}, {"method": "PBE+D3", "program": "our DFT code", "values": {"magnetic order": "none", "net spin moment": 0.0, "spin moment of Ni": 0.0}, "volume_above_measured_percent": -3.4, "vCPU_hours": 1.7, "longest_run": "Our DFT code, PBE+D3 relaxation (43 atoms, 108 k-points, 6 steps): 2.5 min on 16 vCPUs (Intel Xeon)"}, {"method": "rev-vdW-DF2", "program": "VASP 6.6.1", "values": {"magnetic order": "none", "net spin moment": 0.0, "spin moment of Ni": 0.0}, "volume_above_measured_percent": -1.2}, {"method": "revPBE+D3", "program": "our DFT code", "values": {"magnetic order": "none", "net spin moment": 0.0, "spin moment of Ni": 0.0}, "volume_above_measured_percent": -5.1, "vCPU_hours": 1.7, "longest_run": "Our DFT code, revPBE+D3 single point with band energies (43 atoms, 144 k-points, bands at 69 k-points): 1.7 min on 16 vCPUs (Intel Xeon)"}, {"method": "rVV10", "program": "VASP 6.6.1", "values": {"magnetic order": "none", "net spin moment": 0.0, "spin moment of Ni": 0.0}, "volume_above_measured_percent": 1.4}, {"method": "vdW-DF-cx", "program": "VASP 6.6.1", "values": {"magnetic order": "none", "net spin moment": 0.0, "spin moment of Ni": 0.0}, "volume_above_measured_percent": -2.6}, {"method": "vdW-DF2", "program": "VASP 6.6.1", "values": {"magnetic order": "none", "net spin moment": 0.0, "spin moment of Ni": 0.0}, "volume_above_measured_percent": 7.7}, {"method": "vdW-DF3-opt2", "program": "VASP 6.6.1", "values": {"magnetic order": "none", "net spin moment": 0.0, "spin moment of Ni": 0.0}, "volume_above_measured_percent": -1.5}], "meta-GGAs": [{"method": "LAK", "program": "VASP 6.6.1", "values": {"magnetic order": "none", "net spin moment": 0.0, "spin moment of Ni": 0.0}, "volume_above_measured_percent": 0.5}, {"method": "MS2", "program": "VASP 6.6.1", "values": {"magnetic order": "none", "net spin moment": 0.0, "spin moment of Ni": 0.0}, "volume_above_measured_percent": -3.9}, {"method": "OFR2", "program": "VASP 6.6.1", "values": {"magnetic order": "none", "net spin moment": 0.0, "spin moment of Ni": 0.0}, "volume_above_measured_percent": -3.5}, {"method": "revTPSS", "program": "VASP 6.6.1", "values": {"magnetic order": "none", "net spin moment": 0.0, "spin moment of Ni": 0.0}, "volume_above_measured_percent": -4.3}, {"method": "r²SCAN", "program": "our DFT code", "values": {"magnetic order": "none", "net spin moment": 0.0, "spin moment of Ni": 0.0}, "volume_above_measured_percent": -3.3, "vCPU_hours": 5.7, "longest_run": "Our DFT code, r²SCAN single point (86 atoms, 54 k-points, spin-polarised, light settings): 3.1 min on 16 vCPUs (AMD EPYC)"}, {"method": "r²SCAN", "program": "VASP 6.6.1", "values": {"magnetic order": "none", "net spin moment": 0.0, "spin moment of Ni": 0.0}, "volume_above_measured_percent": -3.4}, {"method": "r²SCAN+D3", "program": "our DFT code", "values": {"magnetic order": "none", "net spin moment": 0.0, "spin moment of Ni": 0.0}, "volume_above_measured_percent": -4.8, "vCPU_hours": 6.7, "longest_run": "Our DFT code, r²SCAN+D3 single point (43 atoms, 81 k-points, spin-polarised, light settings): 2.6 min on 16 vCPUs (Intel Xeon)"}, {"method": "r²SCAN+D4", "program": "our DFT code", "values": {"magnetic order": "none", "net spin moment": 0.0, "spin moment of Ni": 0.0}, "volume_above_measured_percent": -4.2, "vCPU_hours": 5.7, "longest_run": "Our DFT code, r²SCAN+D4 single point (86 atoms, 54 k-points, spin-polarised, light settings): 6.3 min on 16 vCPUs (Intel Xeon)"}, {"method": "r²SCAN+rVV10", "program": "our DFT code", "values": {"magnetic order": "none", "net spin moment": 0.0, "spin moment of Ni": 0.0}, "volume_above_measured_percent": -4.1, "vCPU_hours": 6.4, "longest_run": "Our DFT code, r²SCAN+rVV10 single point (86 atoms, 54 k-points, spin-polarised, light settings): 3.1 min on 16 vCPUs (Intel Xeon)"}], "hybrid functionals": [{"method": "B3LYP", "program": "our DFT code", "values": {"magnetic order": "none", "net spin moment": 0.0, "spin moment of Ni": 0.0}, "volume_above_measured_percent": 0.8, "vCPU_hours": 25, "longest_run": "Our DFT code, B3LYP single point (43 atoms, 18 k-points, spin-polarised): 13 min on 32 vCPUs (Intel Xeon)"}, {"method": "HSE06", "program": "our DFT code", "values": {"magnetic order": "none", "net spin moment": 0.0, "spin moment of Ni": 0.0}, "volume_above_measured_percent": -3.5, "vCPU_hours": 23, "longest_run": "Our DFT code, HSE06 relaxation (43 atoms, 18 k-points, 5 steps): 20 min on 32 vCPUs (Intel Xeon)"}, {"method": "HSE06+D3", "program": "our DFT code", "values": {"magnetic order": "none", "net spin moment": 0.0, "spin moment of Ni": 0.0}, "volume_above_measured_percent": -7.6, "vCPU_hours": 28, "longest_run": "Our DFT code, HSE06+D3 single point (43 atoms, 18 k-points, spin-polarised): 23 min on 32 vCPUs (Intel Xeon)"}, {"method": "HSEsol", "program": "our DFT code", "values": {"magnetic order": "none", "net spin moment": 0.0, "spin moment of Ni": 0.0}, "volume_above_measured_percent": -6.1, "vCPU_hours": 27, "longest_run": "Our DFT code, HSEsol relaxation (43 atoms, 18 k-points, 5 steps): 21 min on 32 vCPUs (Intel Xeon)"}, {"method": "PBE0", "program": "our DFT code", "values": {"magnetic order": "none", "net spin moment": 0.0, "spin moment of Ni": 0.0}, "volume_above_measured_percent": -3.7, "vCPU_hours": 27, "longest_run": "Our DFT code, PBE0 single point (43 atoms, 18 k-points, spin-polarised): 17 min on 32 vCPUs (AMD EPYC)"}, {"method": "r²SCAN0", "program": "our DFT code", "qualified_as": {"magnetic order": "its energy against the other sort of order wasn't established"}, "values": {"magnetic order": "ferrimagnetic", "net spin moment": 0.34, "spin moment of Ni": 1.35}, "volume_above_measured_percent": -3.5, "vCPU_hours": 348, "longest_run": "Our DFT code, r²SCAN0 relaxation (43 atoms, 18 k-points, spin-polarised, 8 steps): 6.7 h on 32 vCPUs (Intel Xeon)"}, {"method": "r²SCANh", "program": "our DFT code", "values": {"magnetic order": "none", "net spin moment": 0.0, "spin moment of Ni": 0.0}, "volume_above_measured_percent": -4.4, "vCPU_hours": 21, "longest_run": "Our DFT code, r²SCANh single point (43 atoms, 18 k-points, spin-polarised): 12 min on 32 vCPUs (Intel Xeon)"}]}, "without_a_value": [{"methods": ["SCAN in VASP"], "why": "Our set-up doesn't run it."}, {"methods": ["PBE+U in our DFT code"], "why": "Our set-up doesn't run it: PBE+U's Hubbard U and elements' energies were fitted to oxides, and don't hold in an alloy."}]}